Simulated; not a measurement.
{"formula": "La2PtGa", "space_group": "P2_1/m", "property": "optical response and colour of a metal", "method": {"name": "r²SCAN", "program": "dft", "known_error": "In our tests on 21 metals, its reflectance near 633 nm missed the measured one by 4 percentage points in the median, but by 19 to 28 in copper, TiN and AuAl₂, and in an earlier test by 38 in VN."}, "notes": ["The spectrum is that of independent particles, without local fields or spin–orbit coupling. The free electrons' damping isn't calculated, but taken as 0.1 eV. The transitions between bands are smeared by 0.1 eV, and their lifetimes, which would smooth peaks and dips, are left out.", "A reflectance is a flat surface's at normal incidence, and the colour is that of its mirror reflection in daylight. They and ε are means over polarisations. The film is free-standing and has that mean ε, and the sunlight is AM1.5G. The sphere is far smaller than the wavelength, and a value for a range is a mean over photon energy.", "r²SCAN misplaces the f levels of La, so the transitions from or to them are unreliable.", "The lowest plasmon is taken as the first energy at which ε₁ rises through zero with an ε₂ under 2, or under 5 if that zero is sharp. The strongest peak of energy loss can lie far higher. Over 8 eV ε₁ often grazes zero, so the plasmon can be many eV wide, and another zero could have counted. Its energy hasn't been tested against measurement."], "structure": {"cell": {"a": 6.139, "b": 4.42, "c": 8.486, "beta": 111.26}, "sites": [["La", "2e", 0.1827, 0.25, 0.4117], ["La", "2e", 0.7185, 0.25, 0.9447], ["Pt", "2e", 0.1382, 0.25, 0.7914], ["Ga", "2e", 0.6315, 0.25, 0.2925]], "relaxed_in": "r²SCAN", "starting_structure": "a calculated one from the Alexandria database"}, "values": {"unscreened_plasma_energy_of_free_electrons_eV": 3.12, "least_unscreened_plasma_energy_over_polarisations_eV": 2.61, "polarisation_of_plasmon_and_onset": "in the direction in which the crystal conducts best", "lowest_plasmon_eV": 12.26, "interband_onset_eV": null, "reflectance_percent": {"450 nm": 40, "550 nm": 51, "633 nm": 58, "650 nm": 60}, "permittivity_at_633_nm": {"ε1": -6.3, "ε2": 12}, "interband_ε2": {"0.5 eV": 77, "0.75 eV": 52, "1 eV": 37, "1.25 eV": 29, "1.5 eV": 23, "2 eV": 11, "3 eV": 7.7, "5 eV": 8.0}, "plasmonic_quality_−ε1/ε2_at_633_nm": 0.52, "colour_CIELAB": {"L*": 77, "a*": 1, "b*": 11, "C*": 11}, "sunlight_absorbed_by_an_opaque_piece_percent": 41, "daylight_through_a_10_nm_film_percent": 38, "width_of_hyperbolic_range_eV": 0.0, "absorption_of_a_small_sphere_in_water_um2_per_um3": {"400 to 700 nm": 26, "700 to 1350 nm": 5.5}, "mean_interband_ε2_from_800_to_2500_nm": 41}, "ground_state": {"method": "r²SCAN", "program": "dft", "energy_above_hull_meV_per_atom": 54, "magnetic_order": "none"}, "notes_on_the_results": {"notes": ["The free electrons' plasma energy is 3.12 eV (3.6 along b, 3.0 at 52° from c and 2.6 at 31° from a). The plasmon is given for light polarised in the direction in which the crystal conducts best. That polarisation's ε₁ first rises through zero at 3.18 eV, but with an ε₂ of 8.2 that is too damped to count as a plasmon. The lowest zero that is sharp, or has little loss, is the plasmon at 12.26 eV.", "Up to 8 eV, the mean ε₂ of the transitions between bands has a local peak of 11 at 4.0 eV. For light polarised in the direction in which the crystal conducts best, the ε₂ of the transitions between bands is already over 1 at 0.3 eV, the lowest energy that is looked at, so no onset is given. A clear window, in which it stays under 1 just above the plasmon, is looked for only where the plasmon lies under 5 eV.", "At 633 nm, depending on the polarisation, the reflectance runs from 54 to 61%, a contrast of 6 points by the unrounded values.", "Between 0.5 and 5 eV, a small sphere of it in water absorbs with its most prominent peak at 3.11 eV, where its cross-section for each volume is 35 μm² per μm³ and ε is 0.09 + 7.0i for the polarisation that absorbs most. By 5 eV that cross-section has risen further, to 63. The sphere's plasmon needs ε₁ near −3.5 and a small ε₂.", "From 4.04 eV to 4.80 eV, ε₁ is negative for one polarisation and positive for another, and that is the widest of several such stretches. But to count as hyperbolic it has to be larger in size than ε₂ in both, and no such range is 0.05 eV wide. Within that stretch it comes nearest at 4.60 eV, where ε is −1.2 + 8.1i at 23° from a and 1.2 + 9.0i at 44° from c."]}, "run_times": {"this_property": ["r²SCAN single point with independent-particle optics (8 atoms, 270 k-points, 135-point k-mesh for the optics, 172 bands, k·p interpolation between the k-points): 2.6 min on 4 vCPUs (AMD EPYC)."]}}